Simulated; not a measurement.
{"formula": "Na3Ti2VTe6", "space_group": "C2/m", "property": "electric field gradients and quadrupole couplings", "method": {"name": "r²SCAN+rVV10", "program": "dft", "known_error": "In our tests on 74 crystals, none a known magnet or with a U, 83 quadrupole couplings lay typically 10% from the measured ones, but small ones can be far off, and in four salts with nearly degenerate d orbitals Fe's Mössbauer splittings were mostly 1.6 to 3 times too large."}, "notes": ["The gradients are for atoms at rest. Vzz is the tensor's principal value of largest size. A coupling is the size of eQVzz/h, for the isotope's tabulated quadrupole moment Q (Stone, IAEA, INDC(NDS)-0833, 2021). A site's number counts its element's sites in the structure's order.", "Spin–orbit coupling is left out, which can move the gradients at and beside Te. In our tests it moved some heavy elements' by next to nothing, and Bi's in Bi₂Se₃ by over half.", "The gradients are those of the magnetic state, whose order, uneven filling of the orbitals or slight distortion can give a site a gradient or an asymmetry that the structure's symmetry forbids. Where it makes a site's atoms differ, the largest is given. An NQR line leaves out the hyperfine field of that order, which would split it.", "The remaining notes are on the crystal's structure and ground state.", "The ground state's two gaps alone don't show whether spin–orbit coupling has inverted the bands.", "r²SCAN+rVV10 can choose the wrong magnetic order, or give one to a crystal that really has none."], "caution": "The crystal's structure or ground state is in some doubt; see the notes after the results.", "structure": {"cell": {"a": 6.946, "b": 12.202, "c": 7.808, "beta": 107.36}, "sites": [["Na", "2a", 0, 0, 0], ["Na", "4g", 0, 0.3244, 0], ["Ti", "4h", 0, 0.1492, 0.5], ["V", "2d", 0, 0.5, 0.5], ["Te", "4i", 0.2484, 0, 0.7282], ["Te", "8j", 0.2336, 0.3305, 0.7058]], "relaxed_in": "r²SCAN+rVV10", "starting_structure": "a calculated one from the Alexandria database"}, "values": {"sites": {"Na1": {"Vzz_1e21_V_per_m2": -0.18, "asymmetry": 0.56, "Vzz_axis": "at 21° to its shortest bond (to Te)", "isotope": "23Na", "quadrupole_coupling_size_MHz": 0.451, "highest_NQR_line_MHz": 0.237}, "Na2": {"Vzz_1e21_V_per_m2": -0.21, "asymmetry": 0.73, "Vzz_axis": "at 41° to its shortest bond (to Te)", "isotope": "23Na", "quadrupole_coupling_size_MHz": 0.536, "highest_NQR_line_MHz": 0.291}, "Ti": {"Vzz_1e21_V_per_m2": 2.43, "asymmetry": 0.58, "isotope": "49Ti", "quadrupole_coupling_size_MHz": 14.5, "highest_NQR_line_MHz": 3.0}, "V": {"Vzz_1e21_V_per_m2": 3.03, "asymmetry": 0.16, "isotope": "51V", "quadrupole_coupling_size_MHz": 3.81, "highest_NQR_line_MHz": 0.814}, "Te1": {"Vzz_1e21_V_per_m2": -3.98, "asymmetry": 0.05}, "Te2": {"Vzz_1e21_V_per_m2": -4.46, "asymmetry": 0.57}}}, "ground_state": {"method": "r²SCAN+rVV10", "program": "dft", "energy_above_hull_meV_per_atom": 0, "magnetic_order": "ferromagnetic", "kind_of_order_is_decided_in_this_method": false}, "notes_on_the_results": {"notes": ["The remaining notes are on the crystal's structure and ground state.", "The magnetic order is undecided, since the lowest states are too close to rank with confidence.", "Calculated moments can open a gap as narrow as this crystal's in one that is really a metal, as r²SCAN's do in TaSe₂, though a real gap may also be wider."]}, "run_times": {"this_property": ["r²SCAN+rVV10 single point with electric field gradients (12 atoms, 160 k-points, spin-polarised): 58 s on 16 vCPUs (Intel Xeon)."]}}